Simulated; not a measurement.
{"formula": "BaPt2P3", "space_group": "P2_1/c", "property": "point defect", "of": {"defect": "P vacancy", "site": ["P", "4e", 0.0693, 0.1207, 0.5699]}, "method": {"name": "HSE06 supercell at one k-point, with the atoms held where r²SCAN left them after a search in PBEsol, and corrected for its size", "program": "VASP 6.6.1, with our DFT code for the band gap and the permittivities, and pydefect 0.10.1 for the correction", "known_error": "This sort of defect wasn't checked systematically, but donors' levels deeper than 0.1 eV were 0.3 eV from measured ones on average, and anion vacancies' 0.5 eV."}, "notes": ["VASP then ran HSE06 on three of the defect's structures and on the perfect cell, with the atoms held. Those are the states that were stable in r²SCAN or might become so, and the hybrid hasn't tested any other charge. The valence-band top is the perfect cell's highest level, moved by r²SCAN's step from its k-point to the true top, and the gap of 0.5 eV is HSE06's by our DFT code. These values leave out spin–orbit coupling, which hardly changes the ground state's gap."], "caution": "Some of these results are doubtful; see the notes after them.", "structure": {"cell": {"a": 8.365, "b": 5.802, "c": 11.7, "beta": 106.78}, "sites": [["Ba", "4e", 0.2403, 0.0861, 0.3521], ["Pt", "2a", 0, 0, 0], ["Pt", "2b", 0.5, 0, 0], ["Pt", "4e", 0.3384, 0.5161, 0.1613], ["P", "4e", 0.0693, 0.1207, 0.5699], ["P", "4e", 0.2757, 0.6158, 0.5829], ["P", "4e", 0.4551, 0.1522, 0.1746]], "relaxed_in": "r²SCAN", "starting_structure": "a calculated one from the Materials Project"}, "values": {"host_band_gap_eV": 0.47}, "ground_state": {"method": "r²SCAN", "program": "our DFT code", "energy_above_hull_meV_per_atom": 0, "magnetic_order": "none"}, "notes_on_the_results": {"notes": ["Charges from +3 to −1 were calculated, in a supercell of 48 atoms whose images lie 10.2 Å apart. There, at one mean-value k-point, away from Γ, VASP relaxed 18 defect structures with PBEsol, and then, with r²SCAN, the best at each charge that the defect held. A relaxation stops, often at its first step in the second functional, once it is predicted to gain under 4 meV more in the first or 8 meV in the second, and that gain is counted. One that runs out of steps may have up to 50 meV left. The size correction (after Kumagai and Oba) uses a static permittivity of 20 to 36 by axis. Of three sites it is on the one that is lowest at a charge of +1, by 0.28 and 0.39 eV in PBEsol. Its other charges were started only there, and on another site its levels may differ.", "A charge of −1 isn't counted, since its last carriers are probably the band's own, which only so small a cell holds near the defect.", "As the Fermi level rises through the gap, the defect's charge seems to go from +3 to +1, then −1. (+3/+1) isn't settled: at a charge of +2, not every starting structure settled in the search for a distortion that traps its electron. Whatever that state's energy, the charges +3 and +1 cross 0.16 eV above the valence-band top and 0.31 eV below the conduction-band bottom. The charge of +1 may not be stable at all, since the state at a charge of +2 may lie lower. (+1/−1) isn't settled: at a charge of 0, its electron might trap itself in so polar a crystal, and no distortion that would trap it was calculated. Whatever that state's energy, the charges +1 and −1 cross 0.45 eV above the valence-band top and 0.02 eV below the conduction-band bottom, so the donor level is at least that deep. The charge of −1 may not be stable at all, since the state at a charge of 0 may lie lower.", "Counting from the valence-band top, the study from r²SCAN's energies, in the same gap, has (+3/+1) unsettled at 0.21 eV; (+1/0) not settled.", "At a charge of +1, its nearest P (at first 2.21 Å away) moves about 0.2 Å inwards, and its 2 nearest Pt (at first 2.34 to 2.36 Å away) move about 0.05 Å outwards. At a charge of −1, its nearest P (at first 2.21 Å away) moves about 0.15 Å inwards, and its 2 nearest Pt (at first 2.34 to 2.36 Å away) move about 0.1 Å outwards. At a charge of +3, its nearest P (at first 2.21 Å away) moves about 0.15 Å inwards, and its 2 nearest Pt (at first 2.34 to 2.36 Å away) move about 0.05 Å outwards.", "Not every starting structure settled in the search for a distortion that traps an electron at a charge of +3, so a lower state at a charge of +2 may have been missed.", "The remaining notes are on the crystal's structure and ground state.", "In r²SCAN, a gap as narrow as this crystal's is often half the real one, or less."]}, "run_times": {"this_property": ["Our DFT code, r²SCAN single point (24 atoms, 18 k-points): 16 s on 4 vCPUs (AMD EPYC).", "Our DFT code, HSE06 single point with band energies, 3 runs (24 atoms, 36 k-points): from 7.2 min (bands at 6 k-points) to 9.8 min (bands at 14 k-points) on 32 vCPUs (AMD EPYC), summing to 27 min.", "Our DFT code, r²SCAN single point with band energies (24 atoms, 36 k-points, bands at 4 k-points): 9 s on 16 vCPUs (AMD EPYC).", "Our DFT code, r²SCAN DFPT Γ-point phonons, permittivity and Born charges with their ground state (24 atoms, 80 k-points, further k-points of its own for the field's response): 12 min on 16 vCPUs (AMD EPYC).", "pydefect, finite-size charge corrections, 23 runs: 2 to 4 s each on 4 vCPUs, summing to 59 s.", "Its runs, timed or not, include those on the perfect crystal, and the semilocal search for the defect's structures."]}}